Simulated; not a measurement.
{"material": "V₃Pt on ZnS(110)", "family": "metallic compounds on III–V and II–VI semiconductors", "design": {"semiconductor": "ZnS", "face": "(110)", "contact": "V3Pt"}, "name": "V₃Pt on ZnS(110)", "semiconductor": "ZnS", "semiconductor_face": "(110)", "contact": "V3Pt", "contact_structure": "relaxed from COD 1538794", "contact_space_group": "Pm-3n", "spin": "none, so any magnetic order is left out", "terminating_element": null, "segregated_element": null, "method": "Periodic cells of alternating semiconductor and contact, each with two interfaces and its own orientation of the contact, which takes the strain. The learned potential PET-MAD chose each cell's endings and arrangement. Our DFT code then relaxed all but the semiconductor's middle in r²SCAN (PAW, 480 eV). A barrier joins r²SCAN's Fermi level to the bulk's HSE06 band edges through the electrostatic potential in that middle, with spin–orbit coupling in the valence edge. It and the interface energy are means of the cell's two interfaces. The interface energy is against the bulk semiconductor and the strained contact, whose strain energy is the learned potential's, at the chemical potentials given, which are in the middle of any range that is left free, and against the pure element for any added atoms. That with no reservoir has each cell at the potentials that favour it least, of those that the two crystals allow. A relaxation has settled once its forces are under 0.12 eV/Å and the next step promises under 0.03 eV, or once they are under 0.35 eV/Å and two steps have gained under 0.03 eV.", "check_against_measurements": {"summary": "This method failed its comparison with measurements on such contacts. Against 47 published barriers of cleanly laid contacts on III–V crystals, nearly all pure metals and two on an antimony-covered face, it was 0.30 eV off (root mean square), and 0.19 eV too low on average. The difference between two contacts on one crystal was 0.22 eV off, which is worse than the 0.17 eV of predicting none, though the difference between two semiconductors under one metal did beat that. These compounds, the ordered alloys and interface energies are unchecked. So these values are this method's, and aren't known to be a real contact's.", "properties": {}}, "notes": ["with one cell, the barrier is that of the arrangement found, and another search could give a different one", "every interface is clean and at 0 K; the search lets the outer 3 to 4 Å of each crystal mix, which for a reactive metal can take up most or all of the contact, as that may be only 11 Å thick", "the search is short and can miss the lowest arrangement, and the barriers have no image lowering or band bending", "the k-mesh is shifted to leave out the zone's centre, so states at a band's very edge aren't sampled; a negative barrier means that the Fermi level lies in the band, and its size is rough", "VASP supplied the band edges' small steps from the k-mesh to the true extrema, and the spin–orbit shift", "the comparison with measurements above has no II–VI crystal; in a separate one, electron barriers on ZnS, ZnTe and CdTe were nearly 0.4 eV too low"], "caution": "Some of these results are doubtful; see the notes after them.", "electron_barrier_eV": 1.04, "hole_barrier_eV": 2.32, "hse06_band_gap_eV": 3.36, "interface_energy_J_per_m2": 0.65, "interface_energy_with_no_reservoir_J_per_m2": 1.92, "values_are": "means over the cells", "cells_without_a_result": 0, "barrier_standard_error_eV": 0.27, "barrier_standard_error_is": "from the difference between a cell's two interfaces", "chemical_potentials_against_the_elements_eV": {"Zn": -0.98, "S": -0.98, "V": -0.32, "Pt": -0.97}, "cells": [{"contact_face": "(110)", "contact_strains_percent": [-2.5, -2.5], "area_angstrom2": 61.6, "formula": "Pt12S41V45Zn34", "electron_barrier_eV": 1.04, "hole_barrier_eV": 2.32, "interface_energy_J_per_m2": 0.65, "rough_electron_barriers_at_the_semiconductors_upper_and_lower_faces_from_the_field_in_its_middle_eV": [0.77, 1.3], "k_mesh": [4, 4, 1], "largest_force_eV_per_angstrom": 0.057, "relaxation_settled": true, "thickest_mixed_layer_angstrom": 0.0, "contact_atoms": 57, "contact_atoms_over_3.6_angstrom_from_the_semiconductors": 35, "structure_from_the_learned_potential": {"lattice_angstrom": [[3.81, 5.388, 0.0], [-7.62, 5.388, 0.0], [3.764, -1.658, 36.833]], "species": ["V", "V", "V", "V", "Pt", "Pt", "Pt", "Pt", "V", "V", "V", "V", "V", "V", "V", "V", "V", "Zn", "S", "S", "S", "S", "S", "S", "S", "Zn", "Zn", "Zn", "Zn", "Zn", "Zn", "S", "S", "S", "S", "S", "S", "Zn", "Zn", "Zn", "S", "S", "S", "Zn", "Zn", "Zn", "S", "S", "S", "Zn", "Zn", "Zn", "S", "S", "S", "Zn", "Zn", "Zn", "S", "S", "S", "Zn", "Zn", "Zn", "S", "S", "S", "Zn", "Zn", "Zn", "S", "S", "S", "Zn", "Zn", "Zn", "S", "S", "S", "Zn", "Zn", "Zn", "Zn", "Zn", "Zn", "S", "S", "S", "S", "S", "S", "S", "V", "V", "V", "V", "V", "V", "V", "V", "V", "V", "V", "V", "Pt", "Pt", "Pt", "Pt", "V", "V", "V", "V", "V", "V", "V", "V", "V", "V", "V", "V", "Pt", "Pt", "Pt", "Pt", "V", "V", "V", "V", "V", "V", "V", "V"], "cartesian_positions_angstrom": [[0.493, 7.172, -15.802], [-4.232, 4.572, -15.76], [-3.301, 9.909, -15.721], [-0.402, 1.866, -15.731], [-1.871, 7.905, -14.915], [-1.874, 3.868, -14.886], [1.923, 5.149, -14.846], [-5.649, 6.571, -14.76], [-0.537, 5.837, -14.097], [0.543, 3.203, -14.012], [-4.178, 8.578, -13.874], [-3.258, 5.951, -13.852], [-1.915, 1.8, -13.342], [-3.768, 3.18, -13.286], [0.018, 0.419, -13.216], [-5.643, 4.496, -13.171], [-2.189, 7.435, -12.178], [-5.356, 7.075, -12.033], [0.046, 6.593, -12.02], [-0.205, 2.466, -11.96], [-3.703, 4.903, -11.769], [-3.576, 9.422, -11.644], [-5.694, 6.742, -9.633], [-1.963, 6.87, -9.616], [1.928, 6.754, -9.47], [-3.826, 10.851, -9.456], [-3.787, 5.491, -9.366], [-0.027, 5.746, -9.131], [-5.714, 8.099, -7.702], [-1.878, 2.645, -7.596], [-1.921, 8.126, -7.638], [-3.812, 9.437, -7.635], [-3.785, 4.023, -7.621], [-0.018, 4.04, -7.613], [-1.9, 6.747, -5.743], [-5.718, 6.758, -5.76], [-1.905, 1.336, -5.676], [-3.814, 5.399, -5.716], [-7.615, 5.393, -5.713], [0.001, 5.387, -5.695], [-3.81, 4.041, -3.81], [-3.81, 9.429, -3.81], [0.0, 4.041, -3.81], [-1.905, 8.082, -3.81], [-5.715, 8.082, -3.81], [-1.905, 2.694, -3.81], [-1.905, 6.735, -1.905], [-5.715, 6.735, -1.905], [-1.905, 1.347, -1.905], [-3.81, 5.388, -1.905], [-3.81, 10.776, -1.905], [0.0, 5.388, -1.905], [-3.81, 4.041, 0.0], [-3.81, 9.429, 0.0], [0.0, 4.041, 0.0], [-1.905, 8.082, 0.0], [-5.715, 8.082, 0.0], [-1.905, 2.694, 0.0], [-1.905, 6.735, 1.905], [-5.715, 6.735, 1.905], [-1.905, 1.347, 1.905], [-3.81, 5.388, 1.905], [-7.62, 5.388, 1.905], [0.0, 5.388, 1.905], [-3.81, 4.041, 3.81], [-3.81, 9.429, 3.81], [0.0, 4.041, 3.81], [-1.905, 8.082, 3.81], [-5.715, 8.082, 3.81], [-1.905, 2.694, 3.81], [-1.899, 6.728, 5.688], [-5.716, 6.745, 5.755], [-1.909, 1.372, 5.773], [-3.806, 5.392, 5.689], [-7.629, 5.398, 5.702], [0.007, 5.391, 5.693], [-3.809, 9.406, 7.609], [-3.803, 4.044, 7.616], [-0.009, 4.037, 7.625], [-1.892, 8.075, 7.576], [-5.736, 8.095, 7.67], [-1.899, 2.686, 7.732], [-3.816, 5.719, 9.167], [-0.013, 5.657, 9.215], [-7.591, 5.5, 9.332], [-1.895, 6.844, 9.497], [-5.76, 6.832, 9.646], [1.941, 6.719, 9.68], [-3.784, 10.185, 11.855], [-0.037, 3.569, 11.873], [-0.022, 7.685, 12.041], [-3.782, 6.132, 12.048], [-1.498, 1.501, 12.282], [-6.131, 6.976, 12.288], [-2.337, 4.22, 12.508], [-5.276, 4.192, 12.514], [1.899, 4.211, 13.247], [0.001, 5.577, 13.294], [-3.818, 8.231, 13.302], [-1.901, 6.905, 13.359], [-7.135, 5.602, 14.072], [-0.496, 2.832, 14.095], [-3.299, 2.905, 14.229], [-4.33, 5.52, 14.226], [1.901, 6.218, 15.002], [-5.716, 7.596, 15.006], [-1.888, 4.904, 15.067], [-1.93, 8.914, 15.064], [-0.47, 6.914, 15.956], [-4.289, 9.613, 15.891], [0.472, 4.207, 15.9], [-3.345, 6.905, 15.957], [-1.904, 2.86, 16.77], [-5.725, 5.569, 16.766], [-0.003, 1.524, 16.738], [-3.813, 4.209, 16.797], [-1.432, 5.562, 17.636], [-5.246, 8.253, 17.586], [1.433, 5.58, 17.602], [-2.385, 8.255, 17.634], [0.002, 7.587, 18.525], [-3.816, 10.282, 18.468], [-0.002, 3.547, 18.479], [-3.818, 6.226, 18.506], [-2.371, 4.232, 19.465], [-6.195, 6.914, 19.39], [-1.431, 1.53, 19.373], [-5.248, 4.209, 19.428], [-0.014, 5.551, 20.246], [-3.812, 8.252, 20.19], [1.88, 4.223, 20.203], [-1.899, 6.888, 20.237]]}, "structure_relaxed_in_r2scan": {"lattice_angstrom": [[3.81, 5.388, 0.0], [-7.62, 5.388, 0.0], [3.762, -1.63, 36.826]], "species": ["V", "V", "V", "V", "Pt", "Pt", "Pt", "Pt", "V", "V", "V", "V", "V", "V", "V", "V", "V", "Zn", "S", "S", "S", "S", "S", "S", "S", "Zn", "Zn", "Zn", "Zn", "Zn", "Zn", "S", "S", "S", "S", "S", "S", "Zn", "Zn", "Zn", "S", "S", "S", "Zn", "Zn", "Zn", "S", "S", "S", "Zn", "Zn", "Zn", "S", "S", "S", "Zn", "Zn", "Zn", "S", "S", "S", "Zn", "Zn", "Zn", "S", "S", "S", "Zn", "Zn", "Zn", "S", "S", "S", "Zn", "Zn", "Zn", "S", "S", "S", "Zn", "Zn", "Zn", "Zn", "Zn", "Zn", "S", "S", "S", "S", "S", "S", "S", "V", "V", "V", "V", "V", "V", "V", "V", "V", "V", "V", "V", "Pt", "Pt", "Pt", "Pt", "V", "V", "V", "V", "V", "V", "V", "V", "V", "V", "V", "V", "Pt", "Pt", "Pt", "Pt", "V", "V", "V", "V", "V", "V", "V", "V"], "cartesian_positions_angstrom": [[0.494, 7.153, -15.785], [-4.231, 4.529, -15.729], [-3.289, 9.891, -15.704], [-0.418, 1.824, -15.722], [-1.858, 7.87, -14.897], [-1.862, 3.842, -14.913], [1.923, 5.116, -14.861], [-5.649, 6.537, -14.809], [-0.522, 5.805, -14.077], [0.555, 3.141, -13.982], [-4.166, 8.56, -13.844], [-3.266, 5.92, -13.891], [-1.921, 1.781, -13.355], [-3.769, 3.17, -13.273], [0.015, 0.4, -13.251], [-5.628, 4.465, -13.171], [-2.22, 7.449, -12.179], [-5.376, 7.12, -12.039], [0.014, 6.557, -12.002], [-0.233, 2.436, -11.943], [-3.692, 4.929, -11.777], [-3.566, 9.444, -11.619], [-5.697, 6.745, -9.618], [-1.958, 6.887, -9.585], [1.949, 6.747, -9.43], [-3.816, 10.814, -9.482], [-3.784, 5.498, -9.384], [-0.02, 5.743, -9.181], [-5.72, 8.095, -7.706], [-1.876, 2.661, -7.587], [-1.92, 8.135, -7.626], [-3.818, 9.433, -7.614], [-3.784, 4.036, -7.619], [-0.014, 4.049, -7.624], [-1.898, 6.747, -5.731], [-5.719, 6.758, -5.751], [-1.906, 1.341, -5.668], [-3.814, 5.404, -5.72], [-7.618, 5.398, -5.716], [0.003, 5.386, -5.707], [-3.81, 4.041, -3.81], [-3.81, 9.429, -3.81], [0.0, 4.041, -3.81], [-1.905, 8.082, -3.81], [-5.715, 8.082, -3.81], [-1.905, 2.694, -3.81], [-1.905, 6.735, -1.905], [-5.715, 6.735, -1.905], [-1.905, 1.347, -1.905], [-3.81, 5.388, -1.905], [-3.81, 10.776, -1.905], [0.0, 5.388, -1.905], [-3.81, 4.041, 0.0], [-3.81, 9.429, 0.0], [0.0, 4.041, 0.0], [-1.905, 8.082, 0.0], [-5.715, 8.082, 0.0], [-1.905, 2.694, 0.0], [-1.905, 6.735, 1.905], [-5.715, 6.735, 1.905], [-1.905, 1.347, 1.905], [-3.81, 5.388, 1.905], [-7.62, 5.388, 1.905], [0.0, 5.388, 1.905], [-3.81, 4.041, 3.81], [-3.81, 9.429, 3.81], [0.0, 4.041, 3.81], [-1.905, 8.082, 3.81], [-5.715, 8.082, 3.81], [-1.905, 2.694, 3.81], [-1.897, 6.732, 5.685], [-5.712, 6.742, 5.742], [-1.907, 1.369, 5.759], [-3.803, 5.389, 5.701], [-7.626, 5.399, 5.708], [0.008, 5.395, 5.69], [-3.804, 9.406, 7.602], [-3.798, 4.051, 7.63], [-0.006, 4.032, 7.604], [-1.886, 8.082, 7.579], [-5.73, 8.092, 7.666], [-1.9, 2.687, 7.723], [-3.809, 5.707, 9.221], [-0.011, 5.66, 9.194], [-7.585, 5.479, 9.36], [-1.887, 6.845, 9.488], [-5.761, 6.83, 9.615], [1.946, 6.716, 9.637], [-3.772, 10.215, 11.855], [-0.06, 3.55, 11.887], [-0.016, 7.679, 12.049], [-3.817, 6.13, 12.061], [-1.517, 1.468, 12.308], [-6.12, 7.02, 12.311], [-2.362, 4.234, 12.513], [-5.279, 4.161, 12.517], [1.9, 4.21, 13.248], [0.007, 5.574, 13.294], [-3.826, 8.242, 13.298], [-1.909, 6.911, 13.355], [-7.147, 5.59, 14.084], [-0.474, 2.839, 14.107], [-3.306, 2.884, 14.233], [-4.332, 5.54, 14.244], [1.908, 6.228, 15.032], [-5.724, 7.591, 15.037], [-1.901, 4.884, 15.075], [-1.921, 8.928, 15.086], [-0.483, 6.908, 15.934], [-4.29, 9.603, 15.877], [0.465, 4.215, 15.887], [-3.334, 6.902, 15.933], [-1.908, 2.867, 16.762], [-5.722, 5.563, 16.759], [-0.005, 1.53, 16.738], [-3.811, 4.208, 16.772], [-1.43, 5.571, 17.657], [-5.241, 8.252, 17.611], [1.422, 5.57, 17.606], [-2.391, 8.245, 17.646], [0.007, 7.583, 18.526], [-3.825, 10.28, 18.463], [0.001, 3.551, 18.49], [-3.824, 6.22, 18.506], [-2.378, 4.223, 19.421], [-6.205, 6.906, 19.353], [-1.422, 1.534, 19.366], [-5.256, 4.204, 19.408], [0.001, 5.564, 20.252], [-3.815, 8.25, 20.201], [1.88, 4.224, 20.202], [-1.895, 6.898, 20.235]]}}], "notes_on_the_results": {"notes": ["in cell 1 the two interfaces together are rich in the semiconductor's anions, as the search could choose among a face's endings and add atoms; a real contact with fewer to draw on could have another barrier", "the search could add or remove atoms at the chemical potentials given, as if from a reservoir, and the interface energy includes what that gained; had the two crystals been their only source, with pure elements left over, the same cells would give 1.92 J/m², or less if those elements reacted in turn", "the calculated gap is 0.2 to 0.4 eV narrower than the measured one"]}, "run_times": ["structure search with the learned potential PET-MAD (132 atoms): 514 s on 16 vCPUs (Intel Xeon).", "r²SCAN relaxation in our DFT code (132 atoms): 332 s on 16 vCPUs (AMD EPYC).", "r²SCAN single point in our DFT code (132 atoms): 1,385 s on 16 vCPUs (Intel Xeon)."]}